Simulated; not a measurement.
{"step": "HCl* → Cl* + H*", "covered_by": "Cl*, 8 in the cell, or 5.2 a nm²", "face": "NbSi₂(10-12)", "about": "Part of a network of reactions for the thermal atomic layer deposition of NbSi2 on itself. The slab was cut from the crystal at rev-vdW-DF2's lattice (a = 4.810, c = 6.607 Å), and is 7.6 Å thick, with its lowest 52% of atoms held and Si outermost. In rev-vdW-DF2 it had the lowest surface energy, by only 1 to 3%, of 24 endings of 6 low-index faces that aren't polar, each in its smallest cell, at chemical potentials midway between those of the film's equilibria with its two neighbouring solids. In rev-vdW-DF2's tests of this slab with Cl, CO and an adatom, a finer k-mesh than the energies' moved an energy of adsorption by up to 0.006 eV (0.5%), a wider cell (where the site was the same) by 0.01 eV (1.0%), and more held layers by 0.03 eV (2.5%), where the percentages are of those energies' mean size.", "method": "Plane-wave PAW DFT in our DFT code. rev-vdW-DF2 made the structures and vibrations, from starts that learned potentials proposed, and r²SCAN+rVV10, optB88-vdW and RPBE are single points on those structures. optB88-vdW is close kin to rev-vdW-DF2, so their agreement shows little. RPBE has no dispersion, so it binds large fragments too weakly, to the slab and to each other. A star marks what is adsorbed. Energies are electronic, with no zero-point energy unless they say so. PET-MAD ran with D3 dispersion. The slab is Nb27Si60, with its lowest 45 atoms held, in a cell of 1.53 nm² by 25 Å, with a dipole correction. Its k-mesh is 2×2 shifted for structures and 3×3 shifted for energies, which are extrapolated from a Gaussian smearing of 0.2 eV. Each energy had a search for lower electronic states. rev-vdW-DF2's also tested for a magnet, and the other methods have spin only where it found one. In a bond or a structure the slab's atoms are marked (s) and the layer's (l), and z is from the slab's highest atom under the layer alone. Atoms count as bonded within 1.22 times the sum of their covalent radii plus 0.1 Å, and hollows of different stacking aren't told apart. Wavenumbers are with the slab held still, so by the reduced mass the stretch of a bond to one of its atoms is too low, by up to about half where that atom is much the lighter. The layer is held still too, so the stretch of a heavy atom's bond to one of its light atoms can be several times too low. The layer's copies are spectators, and whatever the equation names is added to them. Every structure has that same count, which stay whole on the slab but are arranged anew, and its energy is taken against the layer alone, as its own search arranged it, which needn't be the lowest way. What is added can squeeze the spectators into the rest of a small cell, which can cost more than on a wide face at this coverage. Only a metal atom that is added, bare or in a complex, may bond to spectators, and not if one of its ligands is their like. Any other bond to one counts as another species, and so as another step. Whether such a layer would form, or last at a process's temperature, isn't tested here. Each reactant and product is at its lowest found, in a cell of its own with the whole layer.", "the_layer_alone_in_rev-vdW-DF2": {"copies_by_their_bonds": {"Cl to 1 Nb and 1 Si": 6, "Cl to 1 Si": 2}}, "search": "The learned potential PET-MAD began 18 scans and 40 guesses with the bonds half made, tried tops in 112 further arrangements of the spectators, and refined the lowest. A further search put DFT's top on the clean face among the spectators. DFT tried only the lowest few paths, and a lower one may exist. Moves between sites, of the spectators too, are taken to be faster than the step.", "known_errors": ["Against 15 barriers of small molecules on Ru, Rh, Ir and NiAl, derived from measurements (three are those of functionals that match molecular beams, one of them RPBE), the mean absolute error was 0.41 eV (46% of the mean size) in rev-vdW-DF2, 0.50 (55%) in r²SCAN+rVV10, 0.35 (39%) in optB88-vdW and 0.16 (18%) in RPBE. On average rev-vdW-DF2 put the 7 from the gas 0.56 eV (77%) too low, the 5 splittings on the surface 0.29 eV (31%) too low and the 3 recombinations 0.28 eV (22%) too high. In rev-vdW-DF2, 29 differences between them of over 0.2 eV (0.87 on average) were 58% off, and 86% had the right sign. So rev-vdW-DF2 missed our pass mark (0.2 eV and 25%, with differences under 50% off and 85% right in sign). RPBE met it. Trends between faces are barely tested. No measured case had a halogen, a precursor or a large ligand, or was on Mo or a silicide.", "That check is of clean faces. Among spectators only two values were checked, water's binding among O on Ru and CO's barrier to burning among O on Rh (with 0.44 of a layer, against the measured 0.5), and the mean absolute error was 0.18 eV (20% of the mean size) in rev-vdW-DF2, 0.33 (37%) in r²SCAN+rVV10, 0.18 (21%) in optB88-vdW and 0.27 (30%) in RPBE. These are too few for a pass.", "A lower arrangement may exist. A fragment that is no step's reactant has seldom had such a start.", "Of 161 random states and tops on covered faces, a search twice as long from another seed found one lower by over 0.1 eV for 29 (18%), by 1.12 eV at most, and only a higher one for 25. It found one for 1 of the 2 that had none.", "In 14 random cases with no spin in the narrower cells, VASP's r²SCAN+rVV10 gave the saddles' heights over their two ends within 0.008 eV of this program's on average (1.0% of their mean size), and 0.04 eV at worst."], "outcome": "The top is a saddle that was converged on DFT's forces, with a negative curvature along its mode. DFT relaxations from its two sides gave the structures before and after it. Those could stop at 0.05 eV/Å, so either may be a shelf and no true minimum.", "top_above_the_reactants_eV": {"covered": {"rev-vdW-DF2": 0.3, "r²SCAN+rVV10": 0.29, "optB88-vdW": 0.33, "RPBE": 0.43, "range": "0.14 eV, 41% of their mean size (0.04 eV without RPBE)"}, "clean": {"rev-vdW-DF2": 0.05, "r²SCAN+rVV10": 0.02, "optB88-vdW": 0.08, "RPBE": 0.12}}, "top_above_the_free_molecule_eV": {"covered": {"rev-vdW-DF2": -0.04, "r²SCAN+rVV10": -0.04, "optB88-vdW": -0.05, "RPBE": 0.42, "range": "0.47 eV, 342% of their mean size (0.01 eV without RPBE)", "signs": "differ, but only by RPBE's"}, "clean": {"rev-vdW-DF2": -0.18, "r²SCAN+rVV10": -0.21, "optB88-vdW": -0.19, "RPBE": 0.14}}, "top_above_the_products_eV": {"covered": {"rev-vdW-DF2": 1.32, "r²SCAN+rVV10": 1.4, "optB88-vdW": 1.43, "RPBE": 1.45, "range": "0.13 eV, 9% of their mean size (0.11 eV without RPBE)"}, "clean": {"rev-vdW-DF2": 1.72, "r²SCAN+rVV10": 1.88, "optB88-vdW": 1.7, "RPBE": 1.48}}, "reaction_energy_eV": {"covered": {"rev-vdW-DF2": -1.02, "r²SCAN+rVV10": -1.11, "optB88-vdW": -1.1, "RPBE": -1.02, "range": "0.09 eV, 8% of their mean size (0.09 eV without RPBE)", "signs": "agree"}, "clean": {"rev-vdW-DF2": -1.67, "r²SCAN+rVV10": -1.86, "optB88-vdW": -1.62, "RPBE": -1.36}}, "rise_of_the_top_from_the_clean_face_eV": {"rev-vdW-DF2": 0.15, "r²SCAN+rVV10": 0.17, "optB88-vdW": 0.15, "RPBE": 0.29, "range": "0.14 eV, 74% of their mean size (0.02 eV without RPBE)", "signs": "agree"}, "rates": {"about": "By transition-state theory, at kT/h over the highest in free energy of the top and the two sides, with no tunnelling, diffusion or count of equivalent paths. Where two fragments meet, a constant is per site, and is to be multiplied by both coverages. The adsorbate's atoms vibrate harmonically on a rigid slab, with imaginary modes and those under 50 cm⁻¹ raised to that, which understates the entropy of what is loosely bound. They leave out the layer's own vibrations and the entropy of its arrangements.", "°C": [200, 300, 400], "forward": {"rev-vdW-DF2_zero_point_change_to_the_top_eV": -0.1, "rev-vdW-DF2_prefactor_over_the_top_at_300_°C_per_s": "1.3e+12", "log10_rate_constant_per_s": {"rev-vdW-DF2": [10.0, 10.4, 10.6], "r²SCAN+rVV10": [10.1, 10.4, 10.7], "optB88-vdW": [9.7, 10.1, 10.4], "RPBE": [8.6, 9.3, 9.7], "range": [1.5, 1.1, 1.0], "range_without_RPBE": [0.4, 0.3, 0.3]}}, "backward": {"rev-vdW-DF2_zero_point_change_to_the_top_eV": -0.1, "rev-vdW-DF2_prefactor_over_the_top_at_300_°C_per_s": "8.7e+12", "log10_rate_constant_per_s": {"rev-vdW-DF2": [-0.1, 2.2, 3.9], "r²SCAN+rVV10": [-1.0, 1.5, 3.2], "optB88-vdW": [-1.3, 1.2, 3.0], "RPBE": [-1.5, 1.1, 2.9], "range": [1.4, 1.1, 1.0], "range_without_RPBE": [1.2, 1.0, 0.9]}}, "from_the_gas": {"about": "Of an ideal gas that is trapped at every collision, and then either leaves or takes this step, on 15 sites a nm². It assumes a free way to where the path begins, which may be a ready hole in the layer, so the real chance may be orders of magnitude lower.", "collisions_per_site_and_s_at_10_Pa": [13000.0, 12000.0, 11000.0], "log10_chance_per_collision_if_the_way_in_is_free": {"rev-vdW-DF2": [-1.3, -1.4, -1.4], "r²SCAN+rVV10": [-1.3, -1.3, -1.4], "optB88-vdW": [-1.2, -1.3, -1.3], "RPBE": [-6.2, -5.4, -4.8], "range": [5.0, 4.1, 3.5], "range_without_RPBE": [0.1, 0.1, 0.1]}}}, "in_rev-vdW-DF2": {"apart": {"HCl*": "no bond to the slab", "Cl*": "Cl to 1 Si", "H*": "H to 1 Si"}, "along_the_path": {"before": {"eV_against_the_top_on_the_structures_mesh": -0.22, "parting_Cl1–H2_Å": 1.3, "bonded": "no bond to the slab"}, "top": {"eV_against_the_top_on_the_structures_mesh": 0.0, "parting_Cl1–H2_Å": 1.51, "bonded": "Cl to 1 Si"}, "after": {"eV_against_the_top_on_the_structures_mesh": -1.24, "parting_Cl1–H2_Å": 3.12, "bonded": "Cl to 1 Si; H to 1 Nb and 1 Si"}}, "at_the_top": {"bonds_to_the_slab_Å": {"Cl1–Si(s)": [2.61]}, "own_bonds_Å": {"Cl1–H2": 1.51}, "bader_charge_e": -0.26, "bader_charges_e": {"Cl1": -0.42, "H2": 0.17}, "work_function_eV": {"the_layer_alone": 5.1, "with_it": 5.21}, "wavenumbers_cm-1": "528i 47 109 340 492 817", "to_the_nearest_spectators_Å": ["Cl1–Cl(l) 3.73", "Cl1–Cl(l) 4.32", "Cl1–Cl(l) 4.53"], "structure_Å": "Cl1 0.00 0.00 1.98; H2 0.72 0.54 0.76; Si(s) -1.51 0.04 -0.15; Cl(l) 3.51 -0.85 1.02; Cl(l) 2.48 3.54 2.04; Cl(l) 0.26 -4.42 1.02"}}, "notes": ["On the clean face, the saddle's mode hardly changes the reacting Cl–H distance, so it's mainly another motion, such as a turn, a slide or an approach to the slab."], "doubts": ["The barrier to getting through the layer from the gas has no estimate here, and may be what limits this step."], "run_times": ["a search for a fragment's layers with the learned potential PET-MAD (107 atoms): 3,596 s on 16 vCPUs (AMD EPYC).", "anneals by molecular dynamics, and relaxations with a learned potential, and not DFT (95 atoms): 55 s on one shared H100.", "relaxations with a learned potential, and not DFT (95 atoms): 1 s on one shared H100.", "rev-vdW-DF2 relaxation of a slab in our DFT code, 5 runs (95 atoms): 61 to 287 s each on 16 vCPUs (AMD EPYC, Intel Xeon).", "rev-vdW-DF2 single point on a slab in our DFT code, with a search for lower electronic states, 4 runs (95 to 97 atoms): 81 to 487 s each on 16 vCPUs (AMD EPYC, Intel Xeon).", "a search for a fragment's poses with the learned potential PET-MAD (89 atoms): 146 s on 16 vCPUs (AMD EPYC).", "a search for a step's saddles with the learned potential PET-MAD, 3 runs (89 to 97 atoms): 993 to 1,676 s each on 16 vCPUs (AMD EPYC, Intel Xeon).", "a search for a fragment's poses among spectators with the learned potential PET-MAD (97 atoms): 457 s on 16 vCPUs (AMD EPYC).", "rev-vdW-DF2 search for a saddle and its ends in our DFT code, with the learned potential PET-MAD choosing the steps, 2 runs (97 atoms): 899 to 1,128 s each on 16 vCPUs (Intel Xeon).", "r²SCAN+rVV10 single point on a slab in our DFT code, with a search for lower electronic states, 2 runs (95 to 97 atoms): 136 to 399 s each on 16 vCPUs (AMD EPYC, Intel Xeon).", "optB88-vdW single point on a slab in our DFT code, with a search for lower electronic states, 2 runs (95 to 97 atoms): 60 to 69 s each on 16 vCPUs (AMD EPYC).", "RPBE single point on a slab in our DFT code, with a search for lower electronic states, 2 runs (95 to 97 atoms): 38 to 98 s each on 16 vCPUs (AMD EPYC, Intel Xeon).", "rev-vdW-DF2 force constants of an adsorbate by finite differences in our DFT code (97 atoms): 194 s on 16 vCPUs (AMD EPYC)."]}